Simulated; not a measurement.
{"material": "amorphous Ge₃₅Te₃₄Se₃₁", "family": "selector and phase-change alloys", "design": {"base": "Ge", "second": "Se", "second_percent": 31, "third": "Te", "third_percent": 34, "fourth": null, "fourth_percent": 0}, "nominal_atomic_percent": {"Ge": 35.0, "Se": 31.0, "Te": 34.0}, "method": "One cell of this glass, which learned potentials quenched from the melt and DFT then relaxed. One cell's values scatter about the glass's. The melts were cooled under a load, which was chosen to bring six trial glasses near their measured densities. So fast a quench leaves more disorder than a real glass has, and the composition may really crystallise or unmix. VASP then calculated the cells in r²SCAN+rVV10 at one k-point, without spin. A cell counts as relaxed if no force is over 0.15 eV/Å. A learned potential proposes how the ions follow a strain or a field, and directions in which it slides are pinned. That can leave one cell's modulus a fifth too high. The moduli are Voigt's averages, an upper bound. Neighbours are counted within 0.4 Å of the sum of their covalent radii but not across four-membered rings, and their means are over the atoms. The mean bond length averages each kind of bond's median. The formation energy is from the elements' crystals and molecules, whose runs had their own cutoff and k-meshes, with no correction. The electrons' responses are plain r²SCAN's. The spectrum is of independent electrons on a finer mesh, with the empty bands raised by HSE06's shift. Tauc's line is fitted where α is 100,000 to 400,000 per cm. The index is at 1550 nm, from that spectrum alone. The index leaves out the defects' absorption, below the Tauc gap or under 0.25 eV in r²SCAN. A nearly gapless cell's index can be a fifth from the others'.", "check_against_measurements": {"summary": "Against measurements on chalcogenide films and glasses, this method's mean error, and its root-mean-square error in a change, were: density 3% low and 4% (32 cases, and 1 with no value); Young's modulus 14% low and 20% (32 cases); index 7% high and 11% (18 cases); dielectric constant κ 4% high and 24% (8 cases, and 2 with no value); Tauc gap 22% low and 29% (27 cases). Over amorphous materials of all sorts, they were 1% high and 2% for 50 bond lengths, and 1% high and 13% for 53 coordination numbers. Between like materials the Tauc gap did no better than predicting no change. There were too few cases to judge dielectric constant κ. No formation energy or thermal conductivity was compared.", "properties": {"density": {"bar": "met", "least_change_taken_as_resolved": "10%"}, "Young's modulus": {"bar": "missed, with an error in a change of 20%, against a bar of 13% and 44% for predicting no change", "least_change_taken_as_resolved": "22%"}, "refractive index": {"bar": "missed, with an error in a change of 11%, against a bar of 3.5% and 22% for predicting no change", "least_change_taken_as_resolved": "13%"}, "mean bond length": {"bar": "missed, with an error in a change of 2.7% among films, against a bar of 2% and 22% for predicting no change", "least_change_taken_as_resolved": "4%"}, "mean coordination number": {"bar": "missed, with an error in a change of 13% (15% among films), against a bar of 10% and 69% for predicting no change", "least_change_taken_as_resolved": "17%"}}, "failed": {"Tauc gap, between like materials": "an error in a change of 29%, against a bar of 9% and 24% for predicting no change"}}, "atoms_in_the_cell": {"Ge": 35, "Se": 31, "Te": 34}, "density_g_per_cm3": 4.92, "youngs_modulus_gpa": 18.723, "mean_coordination": 2.7, "mean_bond_length_angstrom": 2.534, "formation_energy_ev_per_atom": -0.046, "static_dielectric_constant": 17.432, "refractive_index": 3.496, "tauc_gap_ev": 0.767, "bulk_modulus_gpa": 15.429, "shear_modulus_gpa": 7.214, "electronic_dielectric_constant": 10.934, "hse06_gap_between_levels_at_gamma_ev": 0.676, "failures": [], "structure_from_the_learned_potential": {"cubic_cell_side_angstrom": 14.599, "positions_angstrom": {"Ge": [[3.853, 6.603, 7.724], [8.153, 2.06, 4.429], [1.935, 11.223, 9.494], [9.266, 6.791, 14.108], [9.657, 3.829, 7.333], [14.091, 2.56, 7.9], [4.557, 13.024, 1.774], [11.158, 8.719, 7.185], [7.855, 10.495, 14.422], [9.984, 9.484, 11.309], [5.171, 0.652, 12.795], [13.212, 11.743, 11.699], [10.124, 2.751, 0.353], [6.045, 6.636, 13.854], [1.226, 6.328, 0.479], [12.832, 14.344, 1.07], [4.497, 13.029, 5.001], [2.188, 4.754, 9.674], [0.742, 13.433, 8.997], [9.542, 9.658, 4.738], [10.37, 1.634, 8.296], [3.669, 9.023, 0.506], [1.388, 4.901, 5.632], [2.0, 12.973, 1.242], [3.473, 5.723, 1.378], [5.66, 9.816, 6.081], [1.084, 14.043, 5.204], [7.724, 14.185, 6.699], [10.214, 5.799, 9.588], [6.495, 0.51, 9.664], [8.425, 3.425, 11.651], [14.391, 10.454, 6.617], [5.489, 11.562, 7.954], [10.542, 13.748, 12.749], [1.537, 13.817, 12.86]], "Se": [[8.121, 4.842, 8.866], [4.209, 7.89, 13.046], [6.698, 13.473, 12.28], [0.108, 4.835, 8.45], [9.125, 4.232, 5.107], [7.24, 9.92, 4.273], [4.125, 13.379, 7.332], [10.491, 10.901, 6.579], [7.465, 7.658, 0.886], [9.732, 8.188, 9.142], [1.014, 0.445, 0.224], [11.553, 5.261, 7.7], [5.005, 4.619, 14.546], [14.246, 13.966, 11.211], [7.808, 6.134, 12.304], [7.637, 12.479, 8.431], [13.462, 8.424, 7.542], [12.478, 1.721, 9.439], [14.397, 10.081, 4.249], [1.599, 11.664, 13.789], [3.207, 0.061, 11.45], [8.034, 2.489, 13.99], [4.444, 7.674, 2.343], [2.015, 10.202, 7.381], [10.502, 13.837, 2.233], [10.946, 5.084, 11.607], [6.748, 1.611, 7.407], [2.538, 7.038, 5.833], [3.193, 0.128, 4.039], [10.235, 7.482, 5.405], [3.98, 4.222, 8.161]], "Te": [[12.057, 8.29, 1.866], [3.8, 10.567, 4.353], [13.326, 12.694, 7.489], [6.914, 3.42, 2.491], [1.761, 3.513, 11.942], [11.986, 1.49, 13.635], [6.938, 13.577, 4.307], [5.626, 2.726, 11.25], [2.666, 7.279, 9.946], [8.281, 13.464, 14.38], [5.402, 4.644, 4.408], [0.115, 1.581, 3.895], [14.088, 6.378, 4.344], [0.989, 8.896, 0.766], [10.275, 14.525, 6.343], [10.964, 11.726, 10.326], [2.948, 3.98, 3.24], [10.782, 5.197, 0.925], [11.145, 8.583, 13.565], [5.1, 11.18, 14.383], [7.492, 10.025, 11.736], [0.214, 5.65, 12.751], [14.536, 12.445, 3.072], [14.245, 4.92, 2.038], [10.411, 1.715, 2.809], [0.275, 9.853, 11.01], [10.492, 10.463, 2.44], [12.825, 2.519, 5.612], [4.423, 10.805, 10.228], [4.767, 0.908, 0.702], [12.334, 12.043, 14.186], [1.698, 1.139, 8.056], [6.215, 7.573, 7.289], [9.124, 0.821, 10.432]]}}, "structure_relaxed_by_dft": {"cubic_cell_side_angstrom": 14.657, "positions_angstrom": {"Ge": [[3.65, 6.587, 7.691], [8.344, 2.026, 4.091], [1.883, 11.296, 9.623], [9.249, 6.69, 14.134], [9.505, 3.844, 7.433], [14.033, 2.499, 8.041], [4.731, 12.849, 1.878], [11.084, 8.851, 7.086], [8.155, 10.191, 14.329], [10.272, 9.508, 11.118], [5.379, 0.489, 12.914], [13.296, 11.993, 11.868], [10.724, 2.821, 0.28], [6.053, 6.461, 13.926], [1.246, 6.312, 0.346], [13.278, 14.447, 1.434], [4.343, 13.058, 4.985], [2.126, 4.645, 9.66], [0.685, 13.465, 9.101], [9.399, 9.991, 4.81], [10.272, 1.663, 8.371], [3.792, 8.885, 0.569], [1.327, 4.813, 5.518], [2.182, 13.028, 1.25], [3.415, 5.608, 1.348], [5.478, 9.863, 6.172], [0.842, 13.919, 5.036], [7.632, 14.341, 6.693], [10.157, 6.129, 9.472], [6.476, 0.485, 9.722], [8.674, 3.236, 11.824], [14.372, 10.423, 6.743], [5.334, 11.613, 8.006], [10.705, 13.889, 13.011], [1.725, 13.979, 12.909]], "Se": [[8.104, 4.927, 9.036], [4.314, 7.859, 13.114], [6.808, 13.29, 12.289], [14.648, 4.766, 8.557], [8.747, 4.173, 5.236], [7.087, 10.261, 4.436], [3.995, 13.444, 7.339], [10.541, 11.104, 6.604], [7.455, 7.39, 0.97], [9.485, 8.438, 8.848], [1.47, 0.562, 0.234], [11.407, 5.337, 7.595], [4.875, 4.489, 14.483], [14.407, 14.153, 11.336], [7.789, 5.985, 12.355], [7.539, 12.503, 8.288], [13.326, 8.423, 7.631], [12.367, 1.735, 9.564], [14.392, 10.023, 4.426], [1.751, 11.808, 13.755], [3.407, 0.151, 11.48], [8.628, 2.175, 14.143], [4.486, 7.477, 2.381], [1.919, 10.138, 7.574], [11.035, 14.326, 2.542], [11.106, 5.977, 11.509], [6.727, 1.698, 7.584], [2.295, 7.035, 5.814], [2.973, 0.049, 3.978], [10.155, 7.764, 5.196], [3.878, 4.206, 8.059]], "Te": [[11.635, 8.814, 1.915], [3.628, 10.553, 4.425], [13.309, 12.665, 7.648], [7.098, 3.519, 2.27], [1.753, 3.376, 11.936], [12.973, 1.762, 14.219], [6.695, 14.034, 4.264], [5.972, 2.683, 11.516], [2.536, 7.176, 10.001], [8.401, 13.066, 14.308], [5.423, 4.319, 4.321], [14.578, 1.518, 3.852], [14.114, 6.223, 4.1], [1.13, 8.901, 0.71], [10.197, 0.034, 6.339], [10.961, 12.278, 10.713], [2.926, 3.786, 3.155], [11.262, 5.345, 0.448], [10.982, 8.741, 13.88], [5.255, 10.987, 14.63], [7.709, 9.834, 11.65], [0.281, 5.59, 12.654], [14.567, 12.306, 2.878], [14.324, 4.768, 1.791], [10.815, 2.198, 2.84], [0.09, 9.99, 11.06], [10.232, 11.07, 2.567], [12.803, 2.461, 5.732], [4.384, 10.905, 10.361], [5.148, 0.619, 0.797], [12.488, 12.212, 14.343], [1.589, 1.092, 8.153], [6.028, 7.547, 7.215], [9.098, 0.676, 10.474]]}}, "run_times": ["melt and quench on a learned NEP in LAMMPS, and an anneal on PET-MAD-S 1.6, 6 runs (100 atoms): 1,014 to 1,072 s each on 4 vCPUs (AMD EPYC).", "r²SCAN+rVV10 relaxation in VASP, 6 runs (100 atoms): 699 to 2,042 s each on 16 vCPUs (AMD EPYC, Intel Xeon).", "r²SCAN response to a field in VASP, 4 runs (100 atoms): 1,684 to 3,428 s each on 16 vCPUs (AMD EPYC, Intel Xeon).", "r²SCAN+rVV10 force constants in VASP, 4 runs (100 atoms): 414 to 734 s each on 16 vCPUs (AMD EPYC, Intel Xeon).", "r²SCAN+rVV10 elastic constants in VASP, 6 runs (100 atoms): 701 to 1,218 s each on 16 vCPUs (AMD EPYC, Intel Xeon).", "HSE06 levels in VASP, 4 runs (100 atoms): 153 to 242 s each on 16 vCPUs (AMD EPYC, Intel Xeon).", "r²SCAN optical spectrum in VASP, 4 runs (100 atoms): 599 to 816 s each on 16 vCPUs (AMD EPYC)."]}